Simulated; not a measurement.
{"material": "amorphous Fe₇₃Cr₁₆B₁₁", "nominal_atomic_percent": {"B": 11.0, "Cr": 16.0, "Fe": 73.0}, "how_its_cells_were_made": "The learned potential PET-OMat-S 1.0 cooled 4 melts of about 100 atoms (starting temperature 2400 to 2700 K) at 65 to 75 K/ps, with its pressure corrected to DFT's, to 45% of their starting temperature, and then to 300 K in a few ps. VASP, in r²SCAN at one k-point, with collinear spin from a ferromagnetic start, then relaxed each glass's atoms and volume at 0 K. So fast a quench leaves more disorder than a real glass has, and the composition may really crystallise or unmix.", "cell": "Number 1 of 4. One cell's values scatter about the glass's.", "atoms_in_the_cell": {"B": 10, "Cr": 16, "Fe": 71}, "structure": {"method": "A learned potential's quench, relaxed in r²SCAN by VASP.", "cubic_cell_side_angstrom": 10.385, "positions_angstrom": {"B": [[4.19, 2.86, 6.52], [7.86, 6.66, 5.93], [4.58, 7.5, 9.96], [7.63, 7.06, 1.71], [6.22, 0.34, 1.74], [5.83, 9.41, 5.3], [10.08, 8.98, 5.27], [5.59, 2.56, 0.0], [4.21, 3.85, 7.97], [3.57, 1.26, 6.8]], "Cr": [[7.11, 2.29, 1.52], [10.22, 1.4, 7.91], [1.01, 4.13, 1.44], [6.09, 5.68, 5.03], [2.21, 6.59, 5.08], [0.49, 10.36, 2.11], [2.86, 2.0, 4.87], [9.02, 1.54, 3.48], [6.01, 6.13, 0.23], [1.19, 7.87, 1.25], [6.41, 8.6, 0.73], [0.18, 5.14, 4.07], [1.94, 9.34, 8.48], [1.12, 6.95, 7.68], [6.26, 8.12, 8.76], [4.94, 1.78, 8.37]], "Fe": [[9.15, 8.43, 1.33], [7.59, 4.96, 1.43], [2.23, 2.98, 7.34], [4.29, 9.54, 9.55], [4.28, 9.67, 7.05], [7.96, 8.66, 5.44], [3.6, 7.4, 7.44], [2.49, 5.1, 8.54], [5.88, 6.3, 2.61], [9.93, 6.91, 5.83], [4.0, 7.61, 1.64], [0.72, 4.75, 6.6], [8.28, 6.54, 3.72], [5.03, 1.72, 3.15], [5.24, 3.97, 1.51], [5.93, 7.59, 6.4], [7.63, 2.53, 5.21], [9.14, 3.85, 2.86], [2.59, 7.45, 9.74], [1.67, 0.6, 6.6], [4.59, 9.71, 2.46], [8.98, 0.48, 5.84], [6.54, 8.46, 3.34], [2.28, 4.17, 4.77], [10.1, 9.32, 7.31], [8.42, 7.77, 7.66], [0.86, 0.16, 4.47], [4.85, 3.5, 4.64], [0.82, 5.76, 10.14], [0.76, 3.24, 9.28], [9.71, 6.11, 1.74], [9.0, 9.51, 3.52], [4.35, 1.22, 0.8], [8.58, 4.73, 5.57], [0.24, 0.22, 10.09], [0.01, 2.66, 5.54], [3.93, 5.17, 6.3], [8.29, 6.78, 10.0], [9.88, 2.13, 1.2], [6.45, 0.62, 9.86], [2.42, 8.72, 3.28], [6.78, 3.79, 9.37], [8.27, 0.17, 1.32], [8.59, 1.87, 9.7], [5.54, 1.28, 5.77], [8.8, 3.51, 7.63], [1.89, 1.85, 0.79], [2.61, 1.12, 8.97], [0.18, 7.76, 3.62], [6.16, 3.71, 6.89], [7.47, 1.62, 7.56], [6.82, 3.94, 3.46], [9.19, 4.19, 10.36], [3.97, 5.42, 3.5], [9.58, 5.59, 8.31], [1.97, 6.09, 2.57], [1.82, 8.72, 5.9], [8.43, 9.65, 9.33], [2.59, 9.76, 0.75], [3.44, 5.51, 0.68], [2.74, 0.82, 2.81], [7.16, 5.71, 7.72], [3.17, 3.34, 2.43], [3.55, 3.35, 9.94], [4.36, 7.78, 4.54], [6.75, 9.88, 7.18], [6.85, 0.38, 3.91], [3.73, 10.17, 4.84], [4.89, 5.7, 8.58], [10.32, 8.04, 9.49], [0.93, 2.46, 3.23]]}}, "density": {"method": "The volume that VASP's r²SCAN gave after the learned potential's quench.", "known_error": "Against 31 measured amorphous metals it was 3% high on average, and its root-mean-square error in a change was 9%.", "g_per_cm3": 7.27}}